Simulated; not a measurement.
{"formula": "Mg5PtAu2", "space_group": "Pbam", "property": "Bader charges", "method": {"name": "r²SCAN, with Bader's analysis of the density", "program": "our DFT code", "known_error": "In our tests on over 100 crystals, our DFT code's and VASP's mean charges of an element differed by 0.01 e in the median, and by about 0.3 e at most, in perchlorates, where our DFT code's match a calculation with all the electrons."}, "notes": ["Sites are numbered by element in the order of the structure's list, and are given only where an element's atoms differ by 0.05 e or more.", "A Bader charge is not an oxidation state: in a salt it's usually smaller, and in an alloy it also counts how the atoms share the space.", "Our own script averages the atoms' charges, and gives any maximum of the density on a bond between two like atoms of a non-metal or metalloid to those atoms.", "Electrons between the atoms, as in an electride, count as an atom's unless the density has a maximum there.", "The values leave out spin–orbit coupling."], "structure": {"cell": {"a": 5.753, "b": 11.109, "c": 4.481}, "sites": [["Mg", "2a", 0, 0, 0], ["Mg", "4g", 0.1248, 0.2692, 0], ["Mg", "4h", 0.1607, 0.6048, 0.5], ["Pt", "2c", 0, 0.5, 0], ["Au", "4h", 0.1335, 0.8589, 0.5]], "relaxed_in": "r²SCAN", "starting_structure": "a calculated one from the Alexandria database"}, "values": {"mean_charges_e": {"Mg": 1.56, "Pt": -3.05, "Au": -2.37}, "charges_of_unlike_sites_e": {"Mg1": 1.58, "Mg2": 1.53, "Mg3": 1.58}, "mean_basin_volumes_Å3": {"Mg": 6.2, "Pt": 39.0, "Au": 36.6}}, "ground_state": {"method": "r²SCAN", "program": "our DFT code", "energy_above_hull_meV_per_atom": 32, "magnetic_order": "none"}, "run_times": {"this_property": ["Our DFT code, r²SCAN single point with Bader charges (16 atoms, 336 k-points): 15 s on 16 vCPUs (AMD EPYC)."]}}